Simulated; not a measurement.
{"formula": "In2Se3", "space_group": "P-3m1", "property": "point defect", "of": {"defect": "In vacancy"}, "method": {"name": "r²SCAN+rVV10 supercell at one k-point, searched from several starting structures in PBEsol, corrected for its size, and set against HSE06's band edges", "program": "VASP 6.6.1, with our DFT code for the band edges and the permittivity, and pydefect 0.10.1 for the correction", "known_error": "This sort of defect wasn't checked systematically, but donors' levels deeper than 0.1 eV were 0.4 eV from measured ones on average, and anion vacancies' 0.6 eV; formation energies were 0.5 eV off for Schottky and Frenkel pairs, nearly all in halides, and a like calculation of neutral oxygen vacancies was 0.8 eV off."}, "notes": ["The remaining notes are on the crystal's structure and ground state.", "A real form can lie above another if it is made at high pressure or temperature. DFT can also misrank two forms, as r²SCAN puts rutile above anatase, and hcp Co above bcc."], "caution": "Some of these results are doubtful; see the notes after them.", "values": {"stable_charges": null, "transition_levels": null, "formation_energy_with_fermi_level_at_valence_band_top_eV": null, "formation_energy_with_fermi_level_in_mid_gap_eV": null}, "structure": {"cell": {"a": 3.955, "c": 9.547}, "sites": [["In", "2d", "1/3", "2/3", 0.1947], ["Se", "1a", 0, 0, 0], ["Se", "2d", "1/3", "2/3", 0.6661]], "relaxed_in": "r²SCAN+rVV10", "starting_structure": "a calculated one from the Materials Project"}, "ground_state": {"method": "r²SCAN+rVV10", "program": "our DFT code", "energy_above_hull_meV_per_atom": 20, "magnetic_order": "none"}, "notes_on_the_results": {"notes": ["By its imaginary polar vibration the perfect crystal would distort at 0 K, and these numbers are for the undistorted form.", "Charges from +3 to −3 were calculated, in a supercell of 50 atoms whose images lie 10.5 Å apart. There, at one mean-value k-point, away from Γ, VASP relaxed 44 defect structures with PBEsol, and then, with r²SCAN+rVV10, the best at each charge that the defect held. A relaxation stops, often at its first step in the second functional, once it is predicted to gain under 4 meV more in the first or 8 meV in the second, and that gain is counted. One that runs out of steps may have up to 50 meV left. The size correction (after Kumagai and Oba) uses a static permittivity taken as 9 to over 200 by axis. In our DFT code's perturbation theory with r²SCAN a polar vibration is imaginary, at 75i cm⁻¹, so the crystal has no static permittivity of its own, and that vibration is taken as real and very soft.", "The band edges are HSE06's, by our DFT code, 0.6 eV apart. Aligned by the mean electrostatic potential, HSE06's valence-band top lies 0.24 eV below r²SCAN+rVV10's, and its conduction-band bottom 0.11 eV above r²SCAN+rVV10's, whose gap is 0.26 eV with the supercell's settings. Unless it is said below, a deep level stays put while those edges move, so its depth changes by that edge's shift.", "The defect's levels aren't settled, since the perfect crystal itself gains by the distortion that the defect sets off.", "What follows is what came out all the same, and none of it is settled. Started from the distortion around one of the defect's states, the perfect supercell falls by 0.28 eV in PBEsol, and each state's energy may hold a gain of that kind. As the Fermi level rises through the gap, the defect's charge goes from +3 to +1, then 0. (+3/+1) lies 0.58 eV above the valence-band top and 0.03 eV below the conduction-band bottom. It takes more than one electron at once, but there the charge +2 lies 0.02 eV higher by a hydrogen-like estimate, so near that a negative U isn't shown. (+1/0) is shallow: no deeper state of its electron was found, and a hydrogen-like model with a calculated band mass of 0.25 free-electron masses binds it by under 0.01 eV.", "At a charge of +1, one Se atom nearby moves 2.6 Å, into the empty site, and then has 2 Se at 2.44 Å. At a charge of +3, one Se atom nearby moves 2.9 Å, into the empty site, and then has 3 Se at 2.38 to 2.50 Å.", "Formation energy, not settled: −0.72 eV with the Fermi level in mid-gap (−1.63 eV at the valence-band top and 0.14 eV at the conduction-band bottom), under the conditions of growth that favour the defect most, with a chemical potential, counted from the element at 0 K, of −1.64 eV for In, in equilibrium with elemental Se. Under the conditions that favour it least, it costs 0.41 eV more. Where the energy is below zero, the defect would form until it had moved the Fermi level.", "At a charge of +3 and +1 at least one starting structure didn't settle, or rearranged the whole cell, and is left out. At a charge of −1 or above, the vacancy's holes can bond the anions around it in many ways. So further starting structures brought those anions together, or moved one towards the empty site. The most promising new structures, if any, were also relaxed in r²SCAN+rVV10, and count where it finds them clearly lower. A still lower one isn't ruled out.", "At a charge of +3 it has in effect become Se on In's site beside a vacancy of Se. No barrier to that change was calculated, so a plain vacancy may persist, with other levels. Only the nearest neighbours are listed, so longer bonds may be left out.", "The remaining notes are on the crystal's structure and ground state.", "The crystal lies 20 meV per atom above another structure of this formula, one built by analogy with a form of In₂S₃, in space group I4_1/amd.", "In r²SCAN+rVV10, a gap as narrow as this crystal's is often half the real one, or less."]}, "run_times": {"this_property": ["Our DFT code, r²SCAN single point, 2 runs (5 atoms): 4 s (72 k-points) and 4 s (400 k-points) on 4 vCPUs (AMD EPYC).", "Our DFT code, r²SCAN single point with band energies, 4 runs (5 atoms): from 6 s (243 k-points, bands at 11 k-points) to 12 s (243 k-points, bands at 140 k-points) on 4 vCPUs (AMD EPYC), summing to 31 s.", "Our DFT code, HSE06 single point with band energies (5 atoms, 144 k-points, bands at 3 k-points): 38 s on 16 vCPUs (AMD EPYC).", "Our DFT code, r²SCAN DFPT Γ-point phonons, permittivity and Born charges with their ground state (5 atoms, 243 k-points, further k-points of its own for the field's response): 43 s on 16 vCPUs (AMD EPYC).", "pydefect, finite-size charge corrections, 46 runs: 2 to 5 s each on 4 vCPUs, summing to 2.5 min.", "Its runs, timed or not, include those on the perfect crystal, and any on an element, but not those behind its hull of competing phases."]}}